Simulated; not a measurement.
{"formula": "Mn3RhAl4", "space_group": "P2/m", "property": "relaxed structure and formation energy", "method": {"name": "r²SCAN", "program": "dft", "known_error": "On magnetic metals in our tests, it missed measured formation enthalpies by 0.08 eV per atom and volumes by 2% on average. Its competing phases and elements may have used any of our builds. Put on one zero, their energies agreed within 0.13 meV per atom in nine of ten, but about one magnetic run in fifty ended in another state."}, "notes": ["A learned potential took the relaxation's first steps, and DFT finished it. No distortion of lower symmetry was looked for, except any that an order of spins or orbitals brings, so the crystal may be unstable against one.", "The hull is built from a list of measured and predicted phases of these elements, in the same method. Most of those were relaxed by a learned potential and then loosely by DFT, which in a few left the potential's cell as it was.", "In our tests the cohesive energies of 22 transition metals missed by 0.4 eV per atom on average, and a compound carries its elements' errors in proportion.", "The states at the Fermi level are averaged over about 0.1 eV.", "A label such as Mn1 counts that element's sites, in the structure's order.", "The formation energy is relative to antiferromagnetic δ-Mn (lower in r²SCAN than its usual form), fcc Rh and fcc Al.", "Our list of phases has no other structure of this formula, so none was compared.", "r²SCAN can give a metal moments that are too large, or that the real one lacks, and can choose the wrong order.", "r²SCAN's large moments on Mn made several metals' volumes over 5% too large in our tests."], "caution": "Some of these results are doubtful; see the notes after them.", "structure": {"cell": {"a": 4.385, "b": 2.874, "c": 8.743, "beta": 97.23}, "sites": [["Mn", "1a", 0, 0, 0], ["Mn", "2m", 0.4533, 0, 0.2453], ["Rh", "1c", 0, 0, 0.5], ["Al", "1e", 0.5, 0.5, 0], ["Al", "1h", 0.5, 0.5, 0.5], ["Al", "2n", 0.0414, 0.5, 0.743]], "relaxed_in": "r²SCAN", "before_relaxation": {"source": "a calculated one from the Alexandria database", "space_group": "Pmmm", "cell": {"a": 2.909, "b": 4.215, "c": 8.467}, "sites": [["Mn", "1a", 0, 0, 0], ["Mn", "2r", 0, 0.5, 0.2448], ["Rh", "1c", 0, 0, 0.5], ["Al", "1f", 0.5, 0.5, 0], ["Al", "1h", 0.5, 0.5, 0.5], ["Al", "2s", 0.5, 0, 0.2506]]}}, "values": {"formation_energy_eV_per_atom": -0.491, "energy_above_hull_meV_per_atom": 44, "cohesive_energy_eV_per_atom": 4.18, "band_gap_eV": 0.0, "states_at_fermi_level_per_eV_per_atom": 0.49, "unenhanced_sommerfeld_coefficient_mJ_per_K2_per_mol_of_atoms": 1.16, "density_g_per_cm3": 5.71, "volume_Å3_per_atom": 13.66, "magnetic_order": "antiferromagnetic", "kind_of_order_is_decided_in_this_method": true, "net_moment_μB_per_formula_unit": 0.0, "dimensions_of_bonding": 3, "is_polar": false, "nearest_neighbours_Å": {"Rh–Al": 2.55, "Mn–Al": 2.61}, "neighbours": {"Mn1": "8 Al (4 at 2.62 and 4 at 2.69 Å) and 4 Mn (2 at 2.73 and 2 at 2.87 Å) [cuboctahedron]", "Mn2": "8 Al (4 at 2.61, 2 at 2.63 and 2 at 2.64 Å), 3 Mn (1 at 2.73 and 2 at 2.87 Å) and 1 Rh at 3.06 Å", "Rh": "8 Al (4 at 2.55 and 4 at 2.62 Å), 2 Rh at 2.87 Å and 2 Mn at 3.06 Å", "Al1": "8 Mn (4 at 2.61 and 4 at 2.62 Å) and 4 Al (2 at 2.82 and 2 at 2.87 Å) [cuboctahedron]", "Al2": "4 Rh at 2.62 Å, 4 Mn at 2.64 Å and 4 Al (2 at 2.87 and 2 at 2.98 Å)", "Al3": "2 Rh at 2.55 Å, 6 Mn (2 at 2.61, 2 at 2.63 and 2 at 2.69 Å) and 4 Al (1 at 2.82, 2 at 2.87 and 1 at 2.98 Å)"}, "lowest_mixture_of_other_formulas": [{"formula": "MnAl", "space_group": "P4/mmm", "share_of_atoms": 0.75, "formation_energy_eV_per_atom": -0.324, "structure_is_from": "the Materials Project"}, {"formula": "RhAl", "space_group": "Pm-3m", "share_of_atoms": 0.25, "formation_energy_eV_per_atom": -1.167, "structure_is_from": "the Materials Project"}], "energy_above_that_mixture_meV_per_atom": 44}, "notes_on_the_results": {"notes": ["The crystal's relaxation began in space group Pmmm with 8 atoms in the primitive cell, and didn't keep that symmetry.", "Against the structure on which the magnetic orders were first compared, the lowest one's relaxation strains the crystal by up to 6.7% and shifts atoms by up to 0.20 Å."]}, "run_times": {"relaxation_and_ground_state": ["The learned potential PET-OMat, first guess at the structure, which DFT may not use (8 atoms): 10 s on 4 vCPUs (AMD EPYC).", "r²SCAN single point, 13 runs (8 atoms, spin-polarised): from 8 s (80 k-points) to 20 s (480 k-points, light settings) on 4 vCPUs (AMD EPYC), summing to 3.3 min.", "r²SCAN single point, 30 runs (spin-polarised): from 8 s (16 atoms, 220 k-points, light settings) to 34 s (16 atoms, 384 k-points) on 16 vCPUs (AMD EPYC), summing to 6.7 min.", "r²SCAN relaxation, 9 runs (spin-polarised): from 13 s (8 atoms, 378 k-points, 7 steps) to 33 s (16 atoms, 200 k-points, 7 steps) on 16 vCPUs (AMD EPYC), summing to 2.8 min.", "r²SCAN single point with band energies (16 atoms, 384 k-points, bands at 295 k-points, spin-polarised): 44 s on 16 vCPUs (AMD EPYC).", "Together these used 3.0 vCPU-hours."]}}